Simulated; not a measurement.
{"material": "amorphous Ge₆₃Nb₂₉Ti₈ oxide", "family": "optical oxide films and glasses", "design": {"base": "Ge", "second": "Nb", "second_percent": 29, "third": "Ti", "third_percent": 8, "fourth": null, "fourth_percent": 0}, "nominal_atomic_percent": {"Ge": 20.03, "Nb": 9.22, "O": 68.2, "Ti": 2.54}, "method": "One cell of this glass, which learned potentials quenched from the melt and DFT then relaxed. One cell's values scatter about the glass's. Springs kept the hot anions from pairing. So fast a quench leaves more disorder than a real glass has, and the composition may really crystallise or unmix. VASP then calculated the cells in r²SCAN+rVV10 at one k-point, without spin. A cell counts as relaxed if no force is over 0.15 eV/Å. A learned potential proposes how the ions follow a strain or a field, and directions in which it slides are pinned. That can leave one cell's modulus a fifth too high. The moduli are Voigt's averages, an upper bound. Neighbours are counted within 1.32 times the cation's usual distance to its three nearest anions, and their means are over the cations. The mean bond length averages each kind of bond's median. The formation energy is from the elements' crystals and molecules, whose runs had their own cutoff and k-meshes, with no correction. The electrons' responses are plain r²SCAN's. The spectrum is of independent electrons on a finer mesh, with the empty bands raised by HSE06's shift. Tauc's line is fitted where α is 30,000 to 200,000 per cm, and no gap is given where it ends well below the cells' lowest transitions. The index is at 633 nm, from ε∞ in a finite field, with that spectrum's dispersion.", "check_against_measurements": {"summary": "Against measurements on dense films and bulk glasses of oxides and oxynitrides, this method's mean error, and its root-mean-square error in a change, were: density 1% low and 5% (45 cases); Young's modulus 18% low and 21% (29 cases); index 1% high and 3% (34 cases); dielectric constant κ 3% low and 37% (76 cases); Tauc gap 13% low and 23% (31 cases, and 1 with no value). Over amorphous materials of all sorts, they were 1% high and 2% for 50 bond lengths, and 1% high and 13% for 53 coordination numbers. No formation energy or thermal conductivity was compared.", "properties": {"density": {"bar": "met", "least_change_taken_as_resolved": "12%"}, "Young's modulus": {"bar": "missed, with an error in a change of 21% (23% among films), against a bar of 11% and 64% for predicting no change", "least_change_taken_as_resolved": "26%"}, "refractive index": {"bar": "missed, with an error in a change of 4.1% among films, against a bar of 3.5% and 19% for predicting no change", "least_change_taken_as_resolved": "7%"}, "dielectric constant κ": {"bar": "missed, with an error in a change of 37% (45% among films), against a bar of 15% and 90% for predicting no change", "least_change_taken_as_resolved": "57%"}, "Tauc gap": {"bar": "missed, with an error in a change of 23%, against a bar of 9% and 39% for predicting no change", "least_change_taken_as_resolved": "26%"}, "mean bond length": {"bar": "missed, with an error in a change of 2.7% among films, against a bar of 2% and 22% for predicting no change", "least_change_taken_as_resolved": "4%"}, "mean coordination number": {"bar": "missed, with an error in a change of 13% (15% among films), against a bar of 10% and 69% for predicting no change", "least_change_taken_as_resolved": "17%"}}}, "atoms_in_the_cell": {"Ge": 20, "Nb": 10, "O": 69, "Ti": 2}, "density_g_per_cm3": 3.799, "youngs_modulus_gpa": 50.686, "mean_coordination": 4.5, "mean_bond_length_angstrom": 1.818, "formation_energy_ev_per_atom": -2.191, "static_dielectric_constant": 9.761, "refractive_index": 1.816, "tauc_gap_ev": 4.746, "bulk_modulus_gpa": 36.272, "shear_modulus_gpa": 20.001, "electronic_dielectric_constant": 3.187, "hse06_gap_between_levels_at_gamma_ev": 4.472, "failures": [], "structure_from_the_learned_potential": {"cubic_cell_side_angstrom": 11.653, "positions_angstrom": {"Ge": [[7.714, 11.63, 8.172], [6.088, 2.277, 9.694], [10.661, 5.11, 2.51], [8.77, 3.595, 0.582], [1.675, 2.392, 6.209], [7.012, 1.088, 1.763], [9.86, 10.785, 10.222], [2.799, 8.537, 10.931], [10.661, 2.428, 9.778], [11.066, 4.271, 5.428], [4.061, 3.075, 0.17], [7.013, 5.491, 9.794], [0.755, 9.437, 8.919], [2.033, 3.468, 9.15], [9.05, 9.012, 0.807], [0.062, 7.238, 0.443], [9.074, 2.456, 6.95], [2.341, 6.68, 8.573], [9.669, 7.192, 9.795], [6.07, 9.843, 6.162]], "Nb": [[4.759, 7.982, 3.474], [5.77, 9.668, 0.936], [8.763, 10.76, 3.963], [3.932, 2.148, 3.378], [10.485, 7.652, 6.44], [5.734, 2.828, 6.439], [5.345, 6.522, 6.792], [0.433, 10.884, 5.802], [7.972, 6.866, 4.161], [2.917, 10.404, 4.28]], "O": [[7.406, 10.389, 5.174], [5.04, 4.411, 0.783], [10.276, 2.875, 8.136], [5.164, 9.839, 2.602], [8.737, 0.719, 6.931], [2.502, 2.377, 4.68], [5.004, 7.213, 1.807], [5.16, 2.326, 8.225], [0.246, 10.544, 7.709], [10.628, 5.83, 6.12], [10.535, 8.193, 1.264], [6.221, 10.965, 7.508], [7.288, 8.601, 1.033], [4.758, 6.62, 4.778], [0.487, 1.105, 6.07], [0.068, 8.782, 5.779], [7.142, 5.959, 5.544], [11.213, 6.7, 10.486], [7.317, 1.044, 9.502], [9.756, 3.472, 10.812], [8.667, 5.829, 9.363], [4.26, 9.275, 11.508], [3.594, 6.867, 7.347], [11.17, 9.591, 10.158], [4.918, 1.655, 5.32], [2.39, 10.774, 6.055], [4.411, 3.978, 3.526], [3.454, 0.199, 3.322], [8.71, 10.427, 8.942], [9.041, 8.061, 5.345], [6.772, 3.38, 4.789], [4.678, 9.632, 5.145], [6.49, 11.369, 0.753], [8.193, 0.587, 2.976], [7.878, 5.086, 0.578], [6.759, 8.179, 3.798], [9.954, 7.927, 8.208], [6.164, 6.48, 10.952], [5.652, 1.704, 2.601], [9.267, 10.669, 0.212], [1.684, 5.09, 8.578], [2.48, 2.426, 7.782], [5.12, 1.86, 11.106], [9.738, 3.134, 5.475], [3.15, 7.053, 10.073], [1.065, 10.555, 3.982], [0.802, 3.885, 6.352], [10.512, 0.727, 10.049], [3.23, 3.698, 10.407], [1.599, 8.097, 0.476], [7.798, 2.154, 0.662], [9.001, 9.527, 2.664], [11.641, 4.522, 3.819], [6.172, 8.222, 6.85], [6.098, 5.825, 8.308], [4.957, 4.545, 6.203], [6.875, 3.782, 10.082], [6.816, 5.647, 2.95], [0.176, 5.775, 1.394], [1.02, 7.805, 8.208], [9.87, 3.668, 1.937], [9.503, 6.241, 3.188], [2.243, 9.748, 9.781], [3.226, 2.445, 1.568], [8.803, 8.268, 10.799], [10.295, 11.056, 4.933], [2.992, 8.613, 3.498], [7.49, 3.054, 7.286], [0.692, 2.789, 10.017]], "Ti": [[5.839, 4.769, 4.304], [6.151, 5.762, 1.001]]}}, "structure_relaxed_by_dft": {"cubic_cell_side_angstrom": 11.611, "positions_angstrom": {"Ge": [[7.683, 11.577, 8.173], [6.082, 2.286, 9.648], [10.602, 5.07, 2.496], [8.723, 3.56, 0.572], [1.719, 2.41, 6.211], [6.981, 0.983, 1.663], [9.793, 10.714, 10.274], [2.779, 8.496, 10.85], [10.652, 2.389, 9.799], [11.078, 4.28, 5.414], [4.086, 3.116, 0.178], [6.976, 5.491, 9.715], [0.698, 9.411, 8.875], [2.022, 3.453, 9.168], [9.016, 8.907, 0.883], [0.074, 7.173, 0.42], [9.103, 2.431, 6.951], [2.252, 6.625, 8.519], [9.63, 7.194, 9.745], [5.988, 9.819, 6.17]], "Nb": [[4.708, 7.978, 3.453], [5.748, 9.48, 0.915], [8.695, 10.676, 3.983], [3.954, 2.116, 3.339], [10.488, 7.664, 6.425], [5.796, 2.803, 6.366], [5.26, 6.47, 6.736], [0.395, 10.907, 5.792], [7.95, 6.95, 4.149], [2.85, 10.389, 4.245]], "O": [[7.343, 10.39, 5.221], [5.07, 4.458, 0.789], [10.318, 2.821, 8.138], [5.116, 9.818, 2.554], [8.709, 0.699, 6.923], [2.578, 2.343, 4.699], [4.976, 7.32, 1.722], [5.192, 2.321, 8.15], [0.165, 10.544, 7.692], [10.619, 5.839, 6.109], [10.522, 8.103, 1.298], [6.164, 10.914, 7.544], [7.284, 8.396, 1.128], [4.698, 6.59, 4.734], [0.478, 1.17, 6.07], [0.084, 8.803, 5.728], [7.115, 6.006, 5.497], [11.188, 6.684, 10.403], [7.326, 1.063, 9.49], [9.751, 3.491, 10.784], [8.626, 5.839, 9.272], [4.247, 9.234, 11.406], [3.487, 6.739, 7.261], [11.127, 9.544, 10.168], [5.014, 1.599, 5.255], [2.343, 10.769, 6.035], [4.44, 3.953, 3.486], [3.425, 0.198, 3.26], [8.651, 10.368, 8.974], [9.016, 8.099, 5.362], [6.829, 3.399, 4.724], [4.611, 9.629, 5.118], [6.5, 11.184, 0.69], [8.134, 0.479, 2.913], [7.871, 5.085, 0.571], [6.648, 8.227, 3.881], [9.918, 7.976, 8.175], [6.158, 6.519, 10.87], [5.636, 1.643, 2.51], [9.237, 10.582, 0.321], [1.546, 5.057, 8.628], [2.509, 2.438, 7.792], [5.114, 1.872, 11.069], [9.774, 3.112, 5.477], [3.127, 7.017, 9.978], [1.013, 10.586, 3.951], [0.902, 3.943, 6.296], [10.44, 0.706, 10.119], [3.264, 3.755, 10.368], [1.61, 8.035, 0.463], [7.771, 2.098, 0.605], [8.956, 9.355, 2.758], [0.015, 4.519, 3.791], [6.046, 8.188, 6.842], [6.023, 5.769, 8.249], [4.976, 4.504, 6.122], [6.868, 3.788, 10.062], [6.768, 5.747, 2.914], [0.15, 5.678, 1.333], [0.962, 7.783, 8.115], [9.77, 3.623, 1.976], [9.457, 6.201, 3.222], [2.22, 9.7, 9.69], [3.219, 2.483, 1.561], [8.771, 8.246, 10.787], [10.219, 11.058, 4.932], [2.935, 8.6, 3.482], [7.526, 3.076, 7.257], [0.74, 2.687, 10.056]], "Ti": [[5.851, 4.767, 4.244], [6.186, 5.822, 0.973]]}}, "run_times": ["melt and quench on the learned potential PET-MAD-S 1.6 (with VASP's single points, to correct its pressure), 6 runs (97 to 104 atoms): 5,873 to 10,178 s each on 4 vCPUs (AMD EPYC).", "r²SCAN+rVV10 relaxation in VASP, 6 runs (97 to 104 atoms): 486 to 2,665 s each on 16 vCPUs (AMD EPYC, Intel Xeon).", "r²SCAN response to a field in VASP, 4 runs (97 to 101 atoms): 1,785 to 3,985 s each on 16 vCPUs (AMD EPYC, Intel Xeon).", "r²SCAN+rVV10 force constants in VASP, 4 runs (97 to 101 atoms): 1,214 to 1,612 s each on 16 vCPUs (AMD EPYC, Intel Xeon).", "r²SCAN+rVV10 elastic constants in VASP, 6 runs (97 to 104 atoms): 1,967 to 3,365 s each on 16 vCPUs (AMD EPYC, Intel Xeon).", "HSE06 levels in VASP, 4 runs (97 to 101 atoms): 281 to 357 s each on 16 vCPUs (AMD EPYC, Intel Xeon).", "r²SCAN optical spectrum in VASP, 4 runs (97 to 101 atoms): 788 to 1,480 s each on 16 vCPUs (AMD EPYC).", "r²SCAN response to a field in VASP (again, by damped steps, as the Born charges had missed their sum rule), 3 runs (97 to 101 atoms): 3,326 to 5,473 s each on 16 vCPUs (AMD EPYC, Intel Xeon)."]}